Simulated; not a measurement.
{"material": "amorphous SiO₂/largely crystalline HfO₂ with an oxide layer of 75% Ca and 25% Sc", "family": "dipole layers between amorphous silica and largely crystalline hafnia", "design": {"dopant": "Ca", "codopant": "Sc", "share": 25}, "added_cations_1e14_per_cm2": {"Ca": 5.44, "Sc": 1.81}, "method": "Learned potentials made this structure. NEP89 quenched the two films, and PET-MAD relaxed them, and then, with every mass set to 25 u, melted the middle of the stack at 5000 K, held it at 3200 K for 4.5 ps, cooled it to 1400 K in 9 ps and then to 100 K, and relaxed it. r²SCAN at 500 eV (PAW, Γ point, dipole correction) then relaxed it for up to 12 steps, towards 0.12 eV/Å. Atoms tagged 0 stayed where the potentials put them, and those tagged 2 moved as one body. The undoped stacks' and crystalline oxides' values were calculated beforehand in the DFT code, with the same PAW files. A threshold shift is the vacuum step of a blank, which is the same stack with a layer of HfO₂, less this stack's.", "check_against_measurements": "This method missed its check: for six elements, differences between mean shifts were 0.32 V off, where 0.25 was allowed and predicting no change gives 0.44. That supports a large change's direction, and not its size. The other quantities are unchecked. No measured shift was compared for Ca. Measured with Sc alone, in other stacks: −0.05 V for a whole film of its oxide, with fixed charge taken out (Adachi et al., ECS Transactions 11(4), 157, 2007).", "limits": "There is no silicon channel, gate metal or fixed charge, and the layer was put at the interface by hand. The potentials have no explicit long-range electrostatics. PET-MAD's energies favour large dipoles more than r²SCAN's do, so it probably exaggerates differences between layers. The slab's free faces can set its gap. The melt's height is fixed by an assumed volume for each oxide, which the added thickness mostly repeats.", "note": "This is one small glass. Its step scatters from glass to glass by 0.6 to 1.2 V, depending on the layer, so only the mean of many is a prediction. A state's shares are as the DFT code divides it among the atoms, and another division would give other shares.", "zero_of_the_shifts": "The blank only adds HfO₂ to HfO₂, which should shift nothing, yet its vacuum step lies 0.26 ± 0.05 V from that of the stack with no layer, for an unknown cause. So the zero of these shifts is unsure by about that much, and those from the blank were mostly more negative than the measured ones.", "threshold_shift_of_all_cells_V": {"mean": -0.64, "standard_error": 0.078, "cells": 128, "mean_from_the_stack_with_no_layer": -0.376}, "r2SCAN": {"vacuum_step_hafnia_less_silica_eV": -0.971, "slab_gap_eV": 3.298, "highest_filled_state_shares": {"O": 0.94, "Si": 0.01, "Hf": 0.02, "Ca": 0.02, "Sc": 0.0}, "lowest_empty_state_shares": {"O": 0.4, "Si": 0.0, "Hf": 0.59, "Ca": 0.0, "Sc": 0.01}, "threshold_shift_V": -0.709, "largest_force_left_eV_per_angstrom": 0.101, "dopants": {"Ca": {"effective_coordination_number": 4.98, "oxygen_bond_angstrom": 2.35, "share_of_its_oxygens_on_Si": 0.61, "share_of_its_oxygens_on_Hf": 0.57}, "Sc": {"effective_coordination_number": 5.09, "oxygen_bond_angstrom": 2.077, "share_of_its_oxygens_on_Si": 0.18, "share_of_its_oxygens_on_Hf": 0.82}}, "Si_O_Si_bridges": 42, "oxygens_on_one_Si": 12, "O_O_bonds": 0}, "structure_from_the_learned_potentials": {"cell_angstrom": [10.5, 10.5, 29.0], "elements": "O O Si O O Si O Si Si O O O Si O O O O O O O O O O Si O O O O O Si Si O Si Si O O O O Si O O O O Si Si O Si Si Si O O Si Si O Si O O O Si O O O Si O Si O O Si O O O Si O O Hf O O O Hf O Hf O O O O O O Hf O O Hf O O O O O Hf O Hf O Hf O Hf O Hf Hf O Hf Hf Hf O Hf O O Hf O O Hf O Hf O Hf O O O O O O O O Hf Hf O Hf O O O O Hf O Hf O O O Ca Sc O O O O Ca O Ca Ca O O Ca Ca O Sc O", "tags": "10111001000001111011110001100110010111100010001010000010110100100001101012122121121112211211112112221122221222212121212211221221111211122221121211111111111111111", "positions_angstrom": [[6.64, 7.25, 11.46], [4.267, 9.809, 8.996], [2.602, 2.416, 11.438], [9.875, 2.53, 14.258], [1.758, 3.79, 11.853], [1.011, 0.326, 6.949], [6.202, 9.382, 7.076], [5.576, 2.246, 15.349], [4.406, 6.244, 7.417], [1.91, 1.123, 5.847], [3.037, 5.492, 7.808], [6.726, 3.792, 5.388], [10.164, 8.204, 6.836], [1.017, 6.317, 10.292], [9.991, 0.825, 11.966], [2.173, 1.306, 12.58], [8.414, 2.93, 11.987], [7.624, 4.59, 7.806], [2.513, 9.646, 10.901], [6.994, 1.905, 16.046], [5.137, 6.025, 13.761], [2.687, 1.506, 10.06], [8.337, 10.475, 8.066], [10.288, 6.881, 9.377], [7.386, 8.302, 9.114], [2.105, 4.077, 9.572], [8.233, 9.381, 11.361], [5.408, 3.419, 7.67], [9.9, 5.67, 8.371], [2.88, 10.342, 12.369], [9.172, 9.986, 12.516], [10.489, 1.35, 7.654], [3.357, 1.663, 6.374], [2.035, 5.152, 10.817], [8.288, 2.269, 6.734], [7.695, 7.08, 14.587], [3.21, 5.884, 11.583], [4.169, 2.768, 11.781], [7.785, 7.988, 10.647], [9.252, 4.658, 5.884], [2.946, 2.609, 7.655], [0.332, 9.541, 6.223], [4.508, 0.157, 12.273], [2.288, 4.052, 7.983], [7.985, 3.82, 6.416], [8.599, 2.178, 9.37], [7.592, 2.564, 10.611], [4.647, 9.438, 7.455], [2.826, 10.46, 9.512], [0.233, 6.815, 6.201], [1.908, 10.267, 8.173], [6.268, 4.406, 8.659], [8.918, 1.454, 7.972], [4.84, 5.424, 6.052], [8.862, 6.651, 15.601], [10.433, 8.205, 8.45], [2.571, 9.278, 13.488], [6.706, 3.885, 10.136], [7.622, 9.087, 7.729], [9.123, 7.047, 10.504], [4.16, 0.255, 6.602], [5.475, 5.844, 8.626], [9.189, 1.841, 13.024], [4.175, 7.852, 7.208], [10.364, 5.351, 6.839], [8.543, 8.26, 6.676], [1.026, 4.237, 6.982], [5.269, 1.619, 12.257], [8.324, 0.467, 13.586], [4.233, 2.712, 5.458], [4.36, 1.229, 15.761], [5.255, 3.833, 6.073], [1.875, 6.95, 14.772], [6.704, 0.692, 23.552], [6.316, 2.459, 19.452], [6.707, 4.191, 23.562], [1.452, 0.69, 23.553], [2.405, 2.229, 17.603], [2.748, 9.432, 23.183], [0.525, 10.357, 15.635], [6.757, 5.714, 19.26], [9.474, 2.44, 21.793], [5.573, 0.642, 20.049], [0.318, 6.006, 18.058], [9.926, 7.848, 16.07], [9.145, 7.692, 23.605], [6.752, 5.938, 21.6], [6.04, 5.898, 15.555], [5.568, 4.264, 20.074], [6.748, 9.441, 21.595], [1.785, 5.88, 19.4], [2.888, 6.047, 17.602], [5.735, 7.634, 19.587], [8.362, 9.279, 18.094], [6.753, 2.448, 21.598], [0.339, 8.016, 19.751], [9.416, 2.429, 19.13], [1.5, 5.936, 21.6], [2.75, 2.435, 23.186], [6.704, 7.693, 23.554], [6.796, 9.596, 19.35], [5.419, 9.625, 17.943], [8.0, 9.438, 23.179], [4.22, 9.434, 21.793], [0.086, 0.689, 22.079], [8.001, 2.438, 23.183], [7.884, 1.112, 19.225], [8.001, 5.938, 23.185], [2.749, 5.933, 23.188], [0.086, 7.688, 22.079], [3.894, 7.686, 23.61], [0.929, 8.744, 14.641], [3.898, 4.184, 23.612], [5.766, 2.113, 13.688], [5.334, 7.686, 22.082], [2.952, 7.571, 19.73], [4.223, 5.936, 21.8], [1.975, 9.285, 19.516], [1.452, 7.685, 23.555], [0.089, 4.189, 22.083], [2.95, 0.566, 19.647], [1.98, 2.303, 19.569], [9.145, 0.686, 23.604], [9.472, 9.44, 21.787], [4.999, 7.586, 16.085], [3.893, 0.68, 23.606], [1.503, 2.445, 21.599], [2.82, 9.227, 17.686], [0.292, 3.851, 19.895], [2.863, 4.165, 19.358], [4.347, 7.739, 17.867], [5.34, 4.188, 22.087], [9.865, 5.424, 15.272], [3.669, 4.024, 17.328], [2.238, 4.166, 15.795], [4.225, 2.438, 21.799], [1.499, 9.436, 21.596], [9.148, 4.187, 23.606], [5.334, 0.686, 22.08], [8.271, 6.936, 19.664], [9.417, 7.564, 18.288], [1.456, 4.188, 23.561], [8.043, 6.323, 17.034], [9.473, 5.938, 21.796], [3.226, 4.934, 13.784], [1.181, 5.822, 16.17], [5.444, 5.528, 17.675], [9.877, 2.187, 17.284], [4.914, 3.799, 15.647], [7.233, 4.55, 14.726], [1.194, 1.985, 15.671], [7.862, 3.831, 18.94], [8.718, 0.277, 16.254], [8.628, 3.582, 15.962], [4.89, 2.484, 18.11], [0.303, 0.991, 19.855], [7.354, 5.505, 12.805], [4.56, 7.574, 12.314], [10.077, 8.855, 13.194], [4.0, 0.613, 17.621], [6.452, 1.512, 11.119]]}, "structure_after_r2SCAN": {"cell_angstrom": [10.5, 10.5, 29.0], "elements": "O O Si O O Si O Si Si O O O Si O O O O O O O O O O Si O O O O O Si Si O Si Si O O O O Si O O O O Si Si O Si Si Si O O Si Si O Si O O O Si O O O Si O Si O O Si O O O Si O O Hf O O O Hf O Hf O O O O O O Hf O O Hf O O O O O Hf O Hf O Hf O Hf O Hf Hf O Hf Hf Hf O Hf O O Hf O O Hf O Hf O Hf O O O O O O O O Hf Hf O Hf O O O O Hf O Hf O O O Ca Sc O O O O Ca O Ca Ca O O Ca Ca O Sc O", "tags": "10111001000001111011110001100110010111100010001010000010110100100001101012122121121112211211112112221122221222212121212211221221111211122221121211111111111111111", "positions_angstrom": [[6.607, 7.262, 11.467], [4.267, 9.809, 8.996], [2.605, 2.296, 11.438], [10.119, 2.417, 14.003], [1.805, 3.676, 11.824], [1.011, 0.326, 6.949], [6.202, 9.382, 7.076], [5.895, 1.933, 15.042], [4.406, 6.244, 7.417], [1.91, 1.123, 5.847], [3.037, 5.492, 7.808], [6.726, 3.792, 5.388], [10.164, 8.204, 6.836], [1.005, 6.295, 10.315], [10.081, 0.798, 11.7], [2.246, 1.157, 12.588], [8.405, 2.816, 11.912], [7.624, 4.59, 7.806], [2.427, 9.589, 10.831], [7.286, 1.687, 15.812], [5.451, 5.529, 13.412], [2.702, 1.468, 10.038], [8.337, 10.475, 8.066], [10.288, 6.881, 9.377], [7.386, 8.302, 9.114], [2.05, 4.067, 9.552], [8.293, 9.352, 11.277], [5.408, 3.419, 7.67], [9.9, 5.67, 8.371], [2.963, 10.203, 12.258], [9.375, 9.917, 12.303], [10.489, 1.35, 7.654], [3.357, 1.663, 6.374], [2.041, 5.117, 10.815], [8.288, 2.269, 6.734], [7.918, 6.823, 14.163], [3.258, 5.787, 11.557], [4.196, 2.634, 11.796], [7.754, 7.96, 10.642], [9.252, 4.658, 5.884], [2.946, 2.609, 7.655], [0.332, 9.541, 6.223], [4.562, 0.034, 12.043], [2.288, 4.052, 7.983], [7.985, 3.82, 6.416], [8.599, 2.178, 9.37], [7.572, 2.521, 10.549], [4.647, 9.438, 7.455], [2.822, 10.421, 9.493], [0.233, 6.815, 6.201], [1.908, 10.267, 8.173], [6.268, 4.406, 8.659], [8.918, 1.454, 7.972], [4.84, 5.424, 6.052], [9.111, 6.351, 15.117], [10.433, 8.205, 8.45], [2.831, 9.123, 13.388], [6.724, 3.899, 10.143], [7.622, 9.087, 7.729], [9.08, 6.98, 10.476], [4.16, 0.255, 6.602], [5.475, 5.844, 8.626], [9.318, 1.75, 12.841], [4.175, 7.852, 7.208], [10.364, 5.351, 6.839], [8.543, 8.26, 6.676], [1.026, 4.237, 6.982], [5.347, 1.455, 12.06], [8.592, 0.335, 13.465], [4.233, 2.712, 5.458], [4.712, 0.852, 15.33], [5.255, 3.833, 6.073], [2.191, 6.792, 14.467], [6.991, 0.28, 23.031], [6.599, 2.057, 18.912], [6.994, 3.779, 23.041], [1.739, 0.278, 23.032], [2.681, 1.857, 17.097], [3.035, 9.02, 22.662], [0.742, 10.082, 15.405], [7.024, 5.337, 18.83], [9.761, 2.027, 21.272], [5.855, 0.244, 19.516], [0.564, 5.607, 17.532], [10.122, 7.567, 15.643], [9.432, 7.279, 23.084], [7.039, 5.526, 21.079], [6.346, 5.516, 15.189], [5.84, 3.846, 19.554], [7.036, 9.029, 21.074], [2.024, 5.524, 18.895], [3.136, 5.668, 17.126], [5.985, 7.257, 19.137], [8.622, 8.876, 17.644], [7.04, 2.036, 21.077], [0.631, 7.568, 19.257], [9.683, 2.062, 18.72], [1.787, 5.524, 21.079], [3.038, 2.023, 22.665], [6.991, 7.28, 23.032], [7.049, 9.176, 18.864], [5.689, 9.195, 17.43], [8.287, 9.026, 22.658], [4.507, 9.022, 21.272], [0.373, 0.277, 21.558], [8.288, 2.025, 22.662], [8.174, 0.713, 18.673], [8.288, 5.526, 22.664], [3.036, 5.521, 22.667], [0.373, 7.276, 21.558], [4.181, 7.273, 23.089], [1.111, 8.504, 14.377], [4.186, 3.772, 23.091], [6.096, 1.858, 13.393], [5.622, 7.274, 21.561], [3.225, 7.209, 19.211], [4.51, 5.524, 21.278], [2.232, 8.911, 19.002], [1.739, 7.273, 23.034], [0.376, 3.777, 21.562], [3.228, 0.176, 19.128], [2.243, 1.909, 19.05], [9.432, 0.274, 23.083], [9.759, 9.028, 21.266], [5.173, 7.22, 15.506], [4.18, 0.268, 23.085], [1.79, 2.033, 21.078], [3.077, 8.84, 17.169], [0.559, 3.485, 19.416], [3.097, 3.787, 18.882], [4.609, 7.342, 17.353], [5.627, 3.776, 21.566], [10.161, 5.188, 14.747], [3.884, 3.646, 16.892], [2.523, 3.807, 15.327], [4.512, 2.026, 21.278], [1.786, 9.024, 21.075], [9.435, 3.774, 23.085], [5.621, 0.274, 21.559], [8.531, 6.576, 19.196], [9.679, 7.174, 17.819], [1.743, 3.776, 23.04], [8.33, 5.93, 16.556], [9.76, 5.526, 21.275], [3.651, 4.374, 13.4], [1.475, 5.483, 15.662], [5.698, 5.267, 17.251], [10.206, 1.907, 16.901], [5.214, 3.463, 15.296], [7.58, 4.258, 14.354], [1.426, 1.689, 15.201], [8.143, 3.475, 18.439], [8.973, 0.038, 15.999], [8.939, 3.426, 15.75], [5.106, 2.098, 17.661], [0.583, 0.569, 19.351], [7.506, 5.316, 12.396], [4.612, 7.43, 12.798], [10.379, 8.801, 12.843], [4.265, 0.197, 17.151], [6.416, 1.43, 10.83]]}, "run_times": ["melt and quench of 2 cells with the learned potential PET-MAD, 64 runs (161 atoms): 2,062 to 7,058 s each on 4 vCPUs (AMD EPYC, Intel Xeon).", "r²SCAN relaxation, 128 runs (161 atoms): 92 to 856 s each on 16 vCPUs (AMD EPYC, Intel Xeon).", "HSE06 single point, 4 runs (161 atoms): 427 to 442 s each on 16 vCPUs (AMD EPYC)."]}